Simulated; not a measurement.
{"formula": "Li4BeF6", "space_group": "Cc", "property": "Bader charges", "method": {"name": "r²SCAN, with Bader's analysis of the density", "program": "our DFT code", "known_error": "In our tests on over 100 crystals, our DFT code's and VASP's mean charges of an element differed by 0.01 e in the median, and by about 0.3 e at most, in perchlorates, where our DFT code's match a calculation with all the electrons."}, "notes": ["A Bader charge is not an oxidation state: in a salt it's usually smaller, and in an alloy it also counts how the atoms share the space.", "Our own script averages the atoms' charges, and gives any maximum of the density on a bond between two like atoms of a non-metal or metalloid to those atoms.", "The remaining notes are on the crystal's structure and ground state.", "The gap of a halide in r²SCAN is typically 25 to 35% too narrow, by our tests."], "structure": {"cell": {"a": 9.331, "b": 5.343, "c": 9.378, "beta": 110.71}, "sites": [["Li", "4a", 0, 0.0917, 0], ["Li", "4a", 0.1371, 0.28, 0.3401], ["Li", "4a", 0.3172, 0.3932, 0.681], ["Li", "4a", 0.3444, 0.1094, 0.9914], ["Be", "4a", 0.0717, 0.2297, 0.7486], ["F", "4a", 0.1272, 0.4684, 0.6925], ["F", "4a", 0.1332, 0.0105, 0.1997], ["F", "4a", 0.1356, 0.2385, 0.9234], ["F", "4a", 0.3244, 0.2405, 0.503], ["F", "4a", 0.397, 0.2836, 0.1782], ["F", "4a", 0.4502, 0.2907, 0.8792]], "relaxed_in": "r²SCAN", "starting_structure": "a calculated one from the Alexandria database"}, "values": {"mean_charges_e": {"Li": 0.91, "Be": 1.77, "F": -0.9}, "mean_basin_volumes_Å3": {"Li": 3.1, "Be": 1.2, "F": 16.0}}, "ground_state": {"method": "r²SCAN", "program": "our DFT code", "energy_above_hull_meV_per_atom": 46, "magnetic_order": "none"}, "run_times": {"this_property": ["Our DFT code, r²SCAN single point with Bader charges (22 atoms, 192 k-points): 14 s on 16 vCPUs (Intel Xeon)."]}}